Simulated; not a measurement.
{"formula": "CrGeOS", "space_group": "R3m", "property": "one free layer's structure and bands, and the energy to peel it off the crystal", "method": {"name": "r²SCAN+rVV10", "program": "dft", "known_error": "Layers with moments or a Hubbard U are all but untested against measurement, and in our tests of r²SCAN+rVV10 on others its exfoliation energies lay within the wide scatter of measurements for three crystals and 35% under the one measurement for a fourth, and of gapless layers only graphene has been compared, whose work function it put 0.3 eV too low."}, "notes": ["The layer is polar, so its work functions are for its lower face and then its upper one, by the heights in its structure.", "The layer's values leave out spin–orbit coupling.", "The free layer keeps the order of spins that it has within the crystal, and no other was tried.", "r²SCAN can give a metal moments that the real one lacks, so the layer's may be false, and so may the bands that it has with them.", "The crystal's spins or orbitals distort it. The bulk structure given here averages that out, but the layer keeps it, and its strain and contacts are counted from the distorted crystal.", "The layer was relaxed with about 14 Å of vacuum between its images, keeping its symmetry, and wasn't tested for distortions or unstable vibrations. Its cell is converged to about 0.3% by its stress, with any steps made between relaxations in fixed cells.", "The space group and the ground state are the bulk crystal's, as are the sizes of the errors in the later notes, though their warnings about the method hold for the layer too.", "The remaining notes are on the crystal's structure and ground state.", "Without a U, r²SCAN+rVV10 can turn an insulating sulfide or selenide with moments into a metal, as r²SCAN did GaV₄S₈ in our tests, though most such metals had no gap in HSE06 either.", "r²SCAN+rVV10 can give a metal moments that are too large, or that the real one lacks, and can choose the wrong order."], "caution": "Some of these results are doubtful; see the notes after them.", "values": {"exfoliation_energy_meV_per_Å2": 39.8, "exfoliation_energy_meV_per_atom": 78, "layer_band_gap_eV": 0.0, "layer_states_at_fermi_level_per_eV_per_atom": 0.32, "layer_work_function_eV": [3.77, 5.97], "layer_step_in_vacuum_level_eV": 2.2, "layer_magnetic_order": "antiferromagnetic", "layer_thickness_between_outermost_nuclei_Å": 4.56, "layer_strain_when_freed_percent": {"least": 0.1, "greatest": 0.3}, "layer_spacing_in_the_crystal_Å": 7.66, "shortest_contact_between_layers_Å": 3.52}, "structure": {"free_layer": {"layer_group_in_its_standard_setting": "pb11", "cell": {"a": 5.286, "b": 5.971, "gamma": 90.0}, "columns": ["element", "x", "y", "height_Å", "moment_within_its_sphere_μB"], "atoms": [["Cr", 0.1687, 0.1184, 0.797, 2.28], ["Cr", 0.1687, 0.6184, 0.797, -2.28], ["Cr", 0.6687, 0.3816, 0.797, 2.28], ["Cr", 0.6687, 0.8816, 0.797, -2.28], ["Ge", 0.3116, 0.3661, -2.282, 0.0], ["Ge", 0.3116, 0.8661, -2.282, 0.0], ["Ge", 0.8116, 0.1338, -2.282, 0.0], ["Ge", 0.8116, 0.6339, -2.282, 0.0], ["O", 0.3127, 0.368, -0.443, 0.0], ["O", 0.3127, 0.868, -0.443, 0.0], ["O", 0.8127, 0.132, -0.443, 0.0], ["O", 0.8127, 0.632, -0.443, 0.0], ["S", 0.3398, 0.371, 2.282, -0.06], ["S", 0.3398, 0.871, 2.282, 0.06], ["S", 0.8398, 0.129, 2.282, -0.06], ["S", 0.8398, 0.629, 2.282, 0.06]], "relaxed_in": "r²SCAN+rVV10"}, "bulk_crystal": {"cell": {"a": 3.013, "c": 22.995}, "sites": [["Cr", "3a", 0, 0, 0], ["Ge", "3a", 0, 0, 0.4673], ["O", "3a", 0, 0, 0.3862], ["S", "3a", 0, 0, 0.2685]], "relaxed_in": "r²SCAN+rVV10", "starting_structure": "a calculated one from the Alexandria database"}}, "ground_state": {"method": "r²SCAN+rVV10", "program": "dft", "energy_above_hull_meV_per_atom": 426, "magnetic_order": "antiferromagnetic"}, "notes_on_the_results": {"notes": ["The cell given is the layer's magnetic one, with 2 times the area of its chemical cell.", "Another pattern of opposed spins may be lower in the crystal.", "The shortest contact between the crystal's layers is Ge–S, which may be partly a chemical bond, unlike those in the van der Waals crystals of our tests.", "The remaining notes are on the crystal's structure and ground state.", "Another structure of this formula, one from Alexandria in space group Cm, lies 40 meV per atom below the crystal.", "A non-collinear magnetic order, of which none was calculated, is likely to be lower.", "In its magnetic order, a distortion strains the crystal by up to 1.5% and shifts atoms by up to 0.05 Å, which is averaged out in the structure that is given."]}, "run_times": {"this_property": ["r²SCAN+rVV10 single point, 9 runs (16 atoms, spin-polarised): from 19 s (110 k-points, cell with vacuum) to 2.4 min (990 k-points) on 16 vCPUs (AMD EPYC), summing to 14 min.", "r²SCAN+rVV10 relaxation in a fixed cell, 4 runs (16 atoms, 110 k-points, spin-polarised, cell with vacuum, 6 steps): 33 to 41 s each on 16 vCPUs (AMD EPYC), summing to 2.5 min.", "r²SCAN+rVV10 single point with band energies (16 atoms, 110 k-points, bands at 130 k-points, spin-polarised, cell with vacuum): 77 s on 16 vCPUs (AMD EPYC).", "Together these used 4.8 vCPU-hours."]}}